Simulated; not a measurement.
{"formula": "TbCrO4", "space_group": "I4_1/a", "property": "refractive index and optical absorption", "method": {"name": "r²SCAN+U by independent particles, moved to HSE06's gap, without excitons, local fields, phonons or spin–orbit coupling", "program": "our DFT code", "known_error": "We have no test on magnets or with 4f electrons held in the core, and in our tests on 54 other crystals with direct gaps over 1.2 eV, it missed the refractive index measured below the gap by 3% on average."}, "notes": ["HSE06 can hold up moments and open a false gap in a compound that is really a metal, as many with one d electron or a mixed valence are.", "The onsets share the error of HSE06's gap. In our tests on 44 magnetic insulators of 3d metals, HSE06 missed the measured gap, mostly an edge of absorption, by 0.7 eV on average, and was usually too wide.", "Coordinates of k are in the reciprocal axes of the conventional cell.", "The remaining notes are on the crystal's structure and ground state.", "A real form can lie above another if it is made at high pressure or temperature. DFT can also misrank two forms, as r²SCAN puts rutile above anatase, and hcp Co above bcc.", "Tb is calculated as trivalent, with its 4f electrons held in the core, so their moment and levels are left out. Its PAW file is pslibrary's, regenerated with an added f projector that was set by agreement with VASP.", "Tb's filled 4f level can really lie above the anions' bands, and narrow the gap greatly.", "r²SCAN+U can choose the wrong magnetic order, or give one to a crystal that really has none."], "caution": "Some of these results are doubtful; see the notes after them.", "values": {"refractive_index_at_long_wavelengths": 2.2, "electronic_permittivity": 4.86, "refractive_index_at_589_nm": 2.31, "refractive_index_at_589_nm_by_polarisation": {"across c": 2.35, "along c": 2.23}, "birefringence_at_long_wavelengths": 0.103, "birefringence_at_589_nm": 0.126, "abbe_number": null, "onset_of_direct_absorption_at_1_per_μm_eV": 2.6, "onset_above_band_gap_eV": 0.45, "onset_of_direct_absorption_at_10_per_μm_eV": 2.67, "direct_absorption_at_589_nm_per_μm": 0, "efficiency_of_an_ideal_solar_cell_0.5_μm_thick_by_direct_absorption_percent": 6.2}, "structure": {"origin_choice": 2, "cell": {"a": 5.014, "c": 11.286}, "sites": [["Tb", "4a", 0, 0.25, 0.125], ["Cr", "4b", 0, 0.25, 0.625], ["O", "16f", 0.1412, 0.0065, 0.2977]], "relaxed_in": "r²SCAN+U (U = 1 eV on Cr)", "starting_structure": "a calculated one from the Materials Project"}, "ground_state": {"method": "r²SCAN+U", "program": "our DFT code", "energy_above_hull_meV_per_atom": 10, "magnetic_order_without_4f_moments": "antiferromagnetic", "kind_of_order_is_decided_in_this_method": false}, "repeats": [{"of": "an absorption spectrum", "report": ["Where the record gives no value, any figure that this repeat has for it isn't a value either.", "Optical spectrum by independent particles, in VASP with r²SCAN+U, on the structure that r²SCAN+U relaxed in our DFT code, without excitons, local fields, phonons or spin–orbit coupling. It takes from our DFT code what the highest bands add to ε₁. VASP's own direct gap at our DFT code's k-point is 0.95 eV, against 0.85 in our DFT code. VASP's spectrum is moved to the first run's gaps in HSE06, which weren't repeated here.", "It gives: Kane energy of the transition across the least direct gap, 0.00 eV; photon energy at which absorption reaches 1 per μm, 2.60 eV; height of the onset of absorption above the band gap, 0.45 eV; absorption coefficient at 589 nm, 0.00 per μm; spread of the onset of absorption between polarisations, 0.00 eV; refractive index at 589 nm, 2.31; birefringence at 589 nm, 0.117; electronic permittivity by independent particles, 4.87; long-wave birefringence by independent particles, 0.099; limiting solar efficiency of a film 500 nm thick, 6.0%.", "The f projector that our DFT code uses for Tb was set by agreement with VASP, so the two codes aren't wholly independent here."]}], "notes_on_the_results": {"notes": ["Every transition is moved up by 1.75 eV, which makes the least direct gap 2.60 eV, as in HSE06. The band gap in HSE06 is 2.15 eV, and without phonons nothing is absorbed between the two.", "The transition across r²SCAN+U's least direct gap, at the zone-boundary point k = (0, 0, 1), is forbidden or nearly so: its Kane energy 2|p|²/m is under 0.01 eV. No transition at that point up to 3.0 eV higher has a mean Kane energy of 1 eV. But absorption is strong just above that gap, so the transition across the least direct gap doesn't describe the edge.", "Up to 10 eV, the mean ε₂, smoothed, has peaks of 1.2 at 2.7 eV, 3.9 at 4.5 eV, 4.9 at 6.7 eV and 6.9 at 8.6 eV.", "The mean index rises by 0.2227 from 656 to 486 nm, for an Abbe number of 5.9, which doesn't count, since the crystal absorbs at or near those wavelengths.", "Sunlight (AM1.5G) offers 11.5 mA/cm² above the band gap of 2.15 eV, of which a film 500 nm thick on a mirror, with no reflection at its front, absorbs 3.7 by direct transitions. With only the radiative loss of a perfect absorber with that gap, a film's efficiency would be 6.2%. With so indirect a gap a real film also absorbs with a phonon's help, as silicon does, and could be far more efficient. That is as uncertain as the absorption near the edge.", "The shift exceeds the gap that it corrects, so the strength of the absorption near the edge is uncertain. Where that absorption is strong, the index is uncertain too, even at long wavelengths. In a magnet one shift for all transitions is crude, and those within an ion's own shell, which colour many such crystals, are missing. The 4f electrons of Tb are held in the core, so every transition from or to them is missing, and the real crystal can absorb light below these onsets.", "The remaining notes are on the crystal's structure and ground state.", "The crystal lies 10 meV per atom above another structure of this formula, a measured one (COD 1008092) in space group I4_1/amd.", "The magnetic order is undecided, since the lowest states are too close to rank with confidence.", "The gap depends on the order: in r²SCAN+U and on the same k-points, another state, with a net moment of 1.0 μB per formula unit, has a gap that is 0.23 eV narrower.", "In our tests on oxides of tetravalent or pentavalent Cr, so narrow a gap in r²SCAN with a U was typically a quarter of HSE06's. So it may be several times too narrow, though the only one that we could set against measurement was too wide."]}, "run_times": {"this_property": ["Our DFT code, HSE06 single point with band energies (12 atoms, 4×4×4 k-mesh, bands at 1 k-point, spin-polarised): 72 s on 16 vCPUs (AMD EPYC).", "Our DFT code, r²SCAN+U single point with independent-particle optics, 2 runs (12 atoms, 256 k-points, spin-polarised): 69 s (1 k-point for the optics, 36 empty bands) and 8.3 min (53 empty bands) on 4 vCPUs (AMD EPYC).", "Together these used 57 vCPU-minutes."]}}